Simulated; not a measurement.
{"formula": "K6MnF8", "space_group": "Fm-3m", "property": "magnetic ground state among collinear orders", "method": {"name": "r²SCAN+U (U = 1.7 eV on Mn)", "program": "dft", "known_error": "On oxides and halides with a U in our tests, it told rightly whether a magnet has a net moment or is an antiferromagnet in 158 of 184, missed measured ordered moments by 0.3 μB on average, and gave an order to 10 of 11 that really have none. Its competing phases and elements may have used any of our builds. Put on one zero, their energies agreed within 0.13 meV per atom in nine of ten, but about one magnetic run in fifty ended in another state."}, "notes": ["The moments are spins alone, and a site's is that within a sphere whose radius is about 0.4 of its atom's shortest bond.", "In our tests on five chlorides and bromides, the gap in r²SCAN with a U was up to 1.5 eV too narrow. We have tested no fluoride, whose gap may be several eV too narrow."], "caution": "Some of these results are doubtful; see the notes after them.", "values": {"magnetic_order": "ferromagnetic", "kind_of_order_is_decided_in_this_method": false, "net_moment_μB_per_formula_unit": 5.0, "magnetisation_T": 0.2, "site_moments_μB": {"Mn": 4.29}}, "structure": {"cell": {"a": 10.476}, "sites": [["K", "24d", 0, 0.25, 0.25], ["Mn", "4a", 0, 0, 0], ["F", "8c", 0.25, 0.25, 0.25], ["F", "24e", 0.2053, 0, 0]], "relaxed_in": "r²SCAN+U (U = 1.7 eV on Mn)", "starting_structure": "a calculated one, made by putting other elements into a structure from the Materials Project or the Crystallography Open Database and relaxing it with the learned potential PET-OMat"}, "ground_state": {"method": "r²SCAN+U", "program": "dft", "energy_above_hull_meV_per_atom": 14}, "notes_on_the_results": {"notes": ["The magnetic order is undecided, since the lowest states are too close to rank with confidence. One of them has opposed spins and no net moment, and the values are for another. The spins lie 7.4 Å or more apart and hardly couple, so they would be paramagnetic at all but the lowest temperatures.", "This is the lowest state found from three collinear starts. With the full k-points, and relaxed only where that promised a gain, the best other state, in which the share of Mn–Mn pairs that are opposed is 2/3 at 7.41 Å, lies within 0.1 meV per Mn of it. The gap depends on the order: in r²SCAN+U and on the same k-points, another state, with opposed spins and no net moment, has a gap that is 0.08 eV wider."]}}